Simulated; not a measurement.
{"formula": "Gd2OsIrP2O2", "space_group": "P-4m2", "property": "relaxed structure and formation energy", "method": {"name": "r²SCAN", "program": "our DFT code", "known_error": "On compounds other than oxides and halides in our tests, it missed measured formation enthalpies by 0.06 eV per atom and volumes by 1.6% on average. Its competing phases and elements may have used any of our builds. Put on one zero, their energies agreed within 0.13 meV per atom in nine of ten, but about one magnetic run in fifty ended in another state."}, "notes": ["A learned potential took the relaxation's first steps, and DFT finished it. No distortion of lower symmetry was looked for, except any that an order of spins or orbitals brings, so the crystal may be unstable against one.", "The values with spin–orbit coupling rest on a further run, with no atom moved and the spins started along c. All the others leave it out. In our tests on six compounds, our DFT code and VASP differed by 0.01 eV per atom on average in the coupling's effect on the formation energy.", "The hull is built from a list of measured and predicted phases of these elements, in the same method. Most of those were relaxed by a learned potential and then loosely by DFT, which in a few left the potential's cell as it was.", "In our tests the cohesive energies of 22 transition metals missed by 0.4 eV per atom on average, and a compound carries its elements' errors in proportion.", "The states at the Fermi level are averaged over about 0.1 eV.", "A label such as O1 counts that element's sites, in the structure's order.", "Our list of phases has no other structure of this formula, so none was compared.", "r²SCAN can choose the wrong magnetic order in a metal."], "structure": {"cell": {"a": 3.98, "c": 8.079}, "sites": [["Gd", "2g", 0, 0.5, 0.3622], ["Os", "1a", 0, 0, 0], ["Ir", "1b", 0.5, 0.5, 0], ["P", "2g", 0, 0.5, 0.8481], ["O", "1c", 0.5, 0.5, 0.5], ["O", "1d", 0, 0, 0.5]], "relaxed_in": "r²SCAN", "before_relaxation": {"source": "a calculated one from the Open Quantum Materials Database", "space_group": "P-4m2", "cell": {"a": 3.989, "c": 8.064}, "sites": [["Gd", "2g", 0, 0.5, 0.3625], ["Os", "1a", 0, 0, 0], ["Ir", "1b", 0.5, 0.5, 0], ["P", "2g", 0, 0.5, 0.8457], ["O", "1c", 0.5, 0.5, 0.5], ["O", "1d", 0, 0, 0.5]]}}, "values": {"formation_energy_eV_per_atom": -2.115, "energy_above_hull_meV_per_atom": 0, "cohesive_energy_eV_per_atom": 6.58, "band_gap_eV": 0.0, "states_at_fermi_level_per_eV_per_atom": 0.14, "unenhanced_sommerfeld_coefficient_mJ_per_K2_per_mol_of_atoms": 0.33, "density_g_per_cm3": 10.26, "volume_Å3_per_atom": 16.0, "magnetic_order": "antiferromagnetic", "kind_of_order_is_decided_in_this_method": true, "net_moment_μB_per_formula_unit": 0.0, "formation_energy_with_spin_orbit_eV_per_atom": -2.098, "band_gap_with_spin_orbit_eV": 0.0, "states_at_fermi_level_with_spin_orbit_per_eV_per_atom": 0.14, "dimensions_of_bonding": 3, "is_polar": false, "nearest_neighbours_Å": {"Gd–O": 2.28, "Ir–P": 2.34, "Os–P": 2.34}, "neighbours": {"Gd": "4 O at 2.28 Å and 4 P at 3.29 Å [1 more P at 3.93 Å]", "Os": "4 P at 2.34 Å and 4 Ir at 2.81 Å [OsP₄ tetrahedron, angles 106 to 117°]", "Ir": "4 P at 2.34 Å and 4 Os at 2.81 Å [IrP₄ tetrahedron, angles 106 to 117°]", "P": "2 Os at 2.34 Å, 2 Ir at 2.34 Å and 4 Gd at 3.29 Å", "O1": "4 Gd at 2.28 Å", "O2": "4 Gd at 2.28 Å"}, "shortest_distances_of_other_pairs_Å": {"Gd–Os": 3.54, "Gd–Ir": 3.54, "Gd–Gd": 3.59, "Os–Os": 3.98, "Ir–Ir": 3.98}, "lowest_mixture_of_other_formulas": [{"formula": "GdIrPO", "space_group": "P4/nmm", "share_of_atoms": 0.5, "formation_energy_eV_per_atom": -2.127, "structure_is_from": "OQMD"}, {"formula": "GdOsPO", "space_group": "P4/nmm", "share_of_atoms": 0.5, "formation_energy_eV_per_atom": -2.026, "structure_is_by_analogy": true}], "energy_above_that_mixture_meV_per_atom": -39}, "notes_on_the_results": {"notes": ["Through its 4 P and 4 O, Gd shares faces with 4 Gd, edges with 4 Gd, 2 Os and 2 Ir, and corners with 4 Gd, 4 Os and 4 Ir. Through its 4 P, Os shares edges with 4 Gd and 4 Ir, and corners with 8 Gd and 4 Os (Os–P–Os 117°). Through its 4 P, Ir shares edges with 4 Gd and 4 Os, and corners with 8 Gd and 4 Ir (Ir–P–Ir 117°).", "The formation energy is relative to ferromagnetic hcp Gd, hcp Os, fcc Ir, black P (measured enthalpies usually start from red P or else from white P, which lies higher) and O₂ molecules."]}, "run_times": {"relaxation_and_ground_state": ["The learned potential PET-OMat, first guess at the structure, which DFT may not use (8 atoms): 10 s on 4 vCPUs (AMD EPYC).", "Our DFT code, r²SCAN single point, 7 runs (8 atoms, spin-polarised): from 16 s (64 k-points) to 51 s (648 k-points) on 4 vCPUs (Intel Xeon), summing to 3.3 min.", "Our DFT code, r²SCAN single point, 6 runs (spin-polarised): from 13 s (16 atoms, 150 k-points, light settings) to 55 s (32 atoms, 96 k-points, light settings) on 16 vCPUs (Intel Xeon), summing to 2.5 min.", "Our DFT code, r²SCAN relaxation (8 atoms, 294 k-points, spin-polarised, 6 steps): 17 s on 16 vCPUs (Intel Xeon).", "Our DFT code, r²SCAN single point with band energies (8 atoms, 648 k-points, bands at 290 k-points, spin-polarised): 36 s on 16 vCPUs (Intel Xeon).", "Our DFT code, r²SCAN single point with density of states (8 atoms, 144 k-points, 1,152-point k-mesh for the density of states, spin-polarised): 16 s on 16 vCPUs (Intel Xeon).", "Our DFT code, r²SCAN+SOC single point with density of states (8 atoms, 144 k-points, 1,152-point k-mesh for the density of states): 35 s on 16 vCPUs (Intel Xeon).", "Together these used 82 vCPU-minutes."]}}